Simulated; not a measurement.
{"formula": "AcMgReO6", "space_group": "P312", "property": "spin–orbit splittings at the band edges", "method": {"name": "r²SCAN with spin–orbit coupling", "program": "dft", "known_error": "In our tests on 11 semiconductors with no atom heavier than tellurium, r²SCAN's split-off energies were typically 5% under the measured ones (in Carrier and Wei, arXiv:cond-mat/0403409), while its gaps are usually too narrow, and its spin splittings have had only one test against measurement (Sakano et al., arXiv:1205.3005)."}, "notes": ["The bands, and so the gap, were made self-consistent with spin–orbit coupling, with no atom moved.", "Coordinates of k are in the reciprocal axes of the conventional cell.", "The remaining notes are on the crystal's structure and ground state.", "The gap in r²SCAN is typically 20 to 30% too narrow, by our tests.", "With spin–orbit coupling a gap in r²SCAN is usually too narrow, so it needn't be nearer the real one than the gap without."], "structure": {"cell": {"a": 5.236, "c": 5.273}, "sites": [["Mg", "1a", 0, 0, 0], ["Ac", "1d", "1/3", "2/3", 0.5], ["Re", "1e", "2/3", "1/3", 0], ["O", "6l", 0.3588, 0.0583, 0.7954]], "relaxed_in": "r²SCAN", "starting_structure": "a calculated one from the Alexandria database"}, "values": {"r²SCAN_gap_without_the_coupling_eV": 2.39, "r²SCAN_gap_with_the_coupling_eV": 2.23, "valence_top_at": "near k = (0.23, −0.11, 0.08)", "conduction_bottom_at": "near k = (0, 0, 0.02)", "valence_spin_splitting_meV": 170, "conduction_spin_splitting_meV": 4, "conduction_spin_splitting_coefficient_α_eV_Å": 0.1}, "ground_state": {"method": "r²SCAN", "program": "dft", "energy_above_hull_meV_per_atom": 12, "magnetic_order": "none"}, "notes_on_the_results": {"notes": ["Without the coupling, neither edge is a threefold level that lies clear of the other bands, so no split-off energy is given.", "Spins at the valence edge: the band's two branches lie 171 meV apart. The edge is a valley away from the k-points at which time reversal makes them meet, so it has no linear coefficient. Of such points the band comes nearest to the edge at Γ, 79 meV lower, near which its branches part by 2αk, with α of 0.54 eV Å across [0 0 1] and next to nothing along it.", "Spins at the conduction edge: the band's two branches lie 3.6 meV apart. The edge lies 0.019 Å⁻¹ from Γ, where time reversal makes them meet, and under 1 meV lower than the band there. Near Γ they part by 2αk, with a linear coefficient α of 0.10 eV Å along [0 0 1] and next to nothing across it. The spins keep mostly to one axis, along [0 0 1]. Their component along it makes up 100% of their squared length, with each direction of k weighted by its splitting squared. Rashba's pattern makes up 0% of the spins' squared length, with the same weights."]}, "run_times": {"this_property": ["r²SCAN+SOC single point with band energies (9 atoms, 81 k-points, with a search for the band edges over many further k-points): 48 s on 16 vCPUs (Intel Xeon)."]}}